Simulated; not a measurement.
{"formula": "LaRuPdGe2", "space_group": "I-4m2", "property": "Bader charges", "method": {"name": "r²SCAN, with Bader's analysis of the density", "program": "our DFT code", "known_error": "In our tests on over 100 crystals, our DFT code's and VASP's mean charges of an element differed by 0.01 e in the median, and by about 0.3 e at most, in perchlorates, where our DFT code's match a calculation with all the electrons."}, "notes": ["A Bader charge is not an oxidation state: in a salt it's usually smaller, and in an alloy it also counts how the atoms share the space.", "Our own script averages the atoms' charges, and gives any maximum of the density on a bond between two like atoms of a non-metal or metalloid to those atoms.", "Electrons between the atoms, as in an electride, count as an atom's unless the density has a maximum there."], "structure": {"cell": {"a": 4.201, "c": 10.751}, "sites": [["La", "2a", 0, 0, 0], ["Ru", "2c", 0, 0.5, 0.25], ["Pd", "2d", 0, 0.5, 0.75], ["Ge", "4e", 0, 0, 0.3732]], "relaxed_in": "r²SCAN", "starting_structure": "a calculated one from the Alexandria database"}, "values": {"mean_charges_e": {"La": 1.56, "Ru": -0.49, "Pd": -0.61, "Ge": -0.23}, "mean_basin_volumes_Å3": {"La": 21.5, "Ru": 19.2, "Pd": 18.6, "Ge": 17.8}}, "ground_state": {"method": "r²SCAN", "program": "our DFT code", "energy_above_hull_meV_per_atom": 43, "magnetic_order": "none"}, "run_times": {"this_property": ["Our DFT code, r²SCAN single point with Bader charges (5 atoms, 864 k-points): 27 s on 4 vCPUs (AMD EPYC)."]}}